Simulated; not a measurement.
{"title": "GeCl₂(g) → GeCl₂*, at two bonded surface atoms (bare Ge and bare Ge) on otherwise H-covered Ge(110)", "sort": "addition to dangling bonds", "process": "epitaxy on Ge from the vapour, or its doping, pretreatment or contamination", "equation": "GeCl₂(g) → GeCl₂*", "surface": "H-covered Ge(110): unreconstructed. Each dangling bond bears H, except at the reacting site. The site is two bonded surface atoms (Ge and Ge), which are bare. What it costs to uncover a site isn't counted. In the equation, * marks a group on the surface.", "molecules": ["dichlorogermylene"], "series": [{"series": "addition to dangling bonds, as the reaction changes (crystal: Ge; face: (110); cover of the other sites: H; at two bonded surface atoms (bare Ge and bare Ge))", "what_changes": "the reaction", "here": "GeCl₂(g) → GeCl₂*"}, {"series": "addition to dangling bonds, as the crystal changes (reaction: GeCl₂(g) → GeCl₂*; face: (110); cover of the other sites: H; site: two bonded surface atoms)", "what_changes": "the crystal", "here": "Ge, at two bonded surface atoms (bare Ge and bare Ge)"}, {"series": "addition to dangling bonds, as the face changes (reaction: GeCl₂(g) → GeCl₂*; crystal: Ge; cover of the other sites: H)", "what_changes": "the face", "here": "(110), at two bonded surface atoms (bare Ge and bare Ge)"}], "method": {"slab": "The slab has 5 atomic layers, and was built at the bulk's r²SCAN+rVV10 lattice constants. Its lowest layer is held, as is the underside's ending of H. The top's reconstruction and cover were chosen, and weren't tested against others. For this record DFT relaxed all but the 24 held atoms of the slab's 82 (Ge₆₀H₂₂), in a periodic cell of 12.00 by 11.31 Å at 90° (1.36 nm²) that is 27.5 Å high.", "dft": "Plane-wave PAW DFT in our DFT code, with a cutoff of 510 eV (around which the plane waves fade out), a 2×2 mesh of k-points shifted from Γ by 0.5 and 0.5 of a step, Gaussian smearing of 0.02 eV and a dipole correction. Each gas is one molecule in a box, at the same cutoff. Structures were converged on r²SCAN+rVV10's own forces, to 0.03 eV/Å unless a doubt says otherwise, by our optimiser, in which a learned potential only chooses the next point. Each energy is then a single point with a search for lower electronic states, magnetic ones included. The values in HSE06-D3(BJ), rev-vdW-DF2 and RPBE are such single points on r²SCAN+rVV10's structures, and not those methods' own minima or saddles. RPBE has no dispersion term, so can put a state that dispersion binds, as it does a large adsorbed molecule, far too high.", "search": "Paths were searched with the potential PET-MAD (PET-MAD-S 1.6, learned from r²SCAN without spin), with D3(BJ) added. From 1 choice of reacting atoms it relaxed 102 poses with the bonds half made, tried to climb from 8 of them to saddles, and drove the bonds from 10 other starts, and found 16 paths, repeats included. 3 of the lowest paths were then tried in DFT. The record gives one that runs downhill from the gas if there is one, and otherwise the lowest, preferring those without side reactions. Each saddle has a negative curvature in DFT, and was followed down on both sides. A lower path, or another reaction altogether, may exist. Any barrier between the gas and the path's start wasn't searched for in DFT.", "clusters": "A value “on a cluster” is the slab's in HSE06-D3(BJ), plus the named method's less HSE06-D3(BJ)'s on H12Cl2Ge7, which is cut from each structure around the reacting atoms, with H on its 10 cut bonds. A gas is its own cluster. Those runs are our DFT code's, all-electron and scalar-relativistic, with the functionals in x2c-TZVPPall with added diffuse functions, and with no counterpoise correction. Whatever the cluster leaves out, such as most of a molecule's binding by dispersion, stays the hybrid's. As a test of the cut, the change from r²SCAN+rVV10 to HSE06-D3(BJ) in the barrier differs by 0.00 eV between cluster and slab, or 0% of that value.", "zero_point_terms": "They are harmonic, from the vibrations of 11 atoms at and around the reacting bonds, with all the others held. Each is for r²SCAN+rVV10's own states, and needn't suit a method whose value is between others.", "warnings": "The optimiser's points go through the program's interface for dynamics, which can warn of a trajectory's energy whenever the search jumps to an unrelated structure. A real change of electronic state at a given structure shows against its single point, and is then listed as a doubt."}, "known_errors": ["This sort of step missed our check against measurements. Against the measured activation energy of acetylene's sticking on Si(001), with zero-point terms added and the lowest of our mechanisms, r²SCAN+rVV10 was 0.50 eV too low (311% of its size). On the same structures the error was 0.48 eV (302%) in HSE06-D3(BJ), 0.41 eV (255%) in rev-vdW-DF2, 0.01 eV (6%) in RPBE. An apparent activation energy of sticking is only a rough measure of the saddle's energy from the gas.", "In 94 random steps of this kind, a second search with two to four times the tries found a path more than 0.1 eV lower, or one with no barrier, in 6, where barriers averaged 1.0 eV. Six slower ones hadn't ended, and neither search can find a mechanism that wasn't among its routes.", "On our structures, mostly of non-metals, VASP's single points repeated 133 of r²SCAN+rVV10's barriers to 0.008 eV on average (1% of their mean size), and 159 reaction energies to 0.012 eV (1%). A finer k-mesh moved such values by under 0.01 eV on average (under 1%), and by 0.17 eV at most.", "Energies are electronic ones, extrapolated to no smearing, with no zero-point, thermal or entropy terms and no spin–orbit coupling. They hold for this slab and coverage, and the slab's size wasn't varied for this case."], "doubts": ["Some of these results are doubtful; see the notes after them."], "reacting_bonds": {"site_and_mechanism": "the Ge atom bridges the two sites", "bonds_to_form": ["Ge83–Ge8", "Ge83–Ge4"]}, "outcome": "One saddle was found on the path.", "values": [{"quantity": "barrier", "definition": "The energy of the saddle less that of the path's start.", "eV": {"r²SCAN+rVV10": 0.19, "HSE06-D3(BJ)": 0.19, "rev-vdW-DF2": 0.25, "RPBE": 0.19, "ωB97M-V on a cluster": 0.25}, "agreement": "The slab's 3 methods with dispersion span 0.06 eV, or 32% of r²SCAN+rVV10's value.", "zero_point_term_to_add_eV": {"r²SCAN+rVV10": 0.0}}, {"quantity": "saddle's energy from the gas", "definition": "The energy of the saddle less that of the reactants apart. It's negative where the saddle lies below the gas's level.", "eV": {"r²SCAN+rVV10": -0.73, "HSE06-D3(BJ)": -0.82, "rev-vdW-DF2": -0.5, "RPBE": 0.0, "ωB97M-V on a cluster": -0.57}, "agreement": "The slab's 3 methods with dispersion agree on the sign, and span 0.32 eV, or 44% of r²SCAN+rVV10's value.", "zero_point_term_to_add_eV": {"r²SCAN+rVV10": 0.02}}, {"quantity": "reverse barrier", "definition": "The energy of the saddle less that of the path's end.", "eV": {"r²SCAN+rVV10": 0.3, "HSE06-D3(BJ)": 0.27, "rev-vdW-DF2": 0.0, "RPBE": -0.01, "ωB97M-V on a cluster": 0.19}, "agreement": "The slab's 3 methods with dispersion span 0.30 eV, or 100% of r²SCAN+rVV10's value.", "zero_point_term_to_add_eV": {"r²SCAN+rVV10": -0.03}}, {"quantity": "adsorption energy, with a bond of the step's already formed", "definition": "The energy of the path's start less that of the reactants apart. In that state Ge4–Ge83 formed already, so the step has begun. Only places near the reacting sites were searched.", "eV": {"r²SCAN+rVV10": -0.93, "HSE06-D3(BJ)": -1.02, "rev-vdW-DF2": -0.76, "RPBE": -0.19, "ωB97M-V on a cluster": -0.82}, "agreement": "The slab's 3 methods with dispersion agree on the sign, and span 0.26 eV, or 28% of r²SCAN+rVV10's value. RPBE, without dispersion, has the same sign as r²SCAN+rVV10.", "zero_point_term_to_add_eV": {"r²SCAN+rVV10": 0.02}}, {"quantity": "reaction energy", "definition": "The energy of the path's end less that of the reactants apart. It's negative where the step releases energy. The product is the minimum in which this path ends, and may not be the lowest.", "eV": {"r²SCAN+rVV10": -1.03, "HSE06-D3(BJ)": -1.1, "rev-vdW-DF2": -0.51, "RPBE": 0.02, "ωB97M-V on a cluster": -0.77}, "agreement": "The slab's 3 methods with dispersion agree on the sign, and span 0.59 eV, or 57% of r²SCAN+rVV10's value.", "zero_point_term_to_add_eV": {"r²SCAN+rVV10": 0.05}}], "rate_constants": {"about": "log₁₀ of rates in s⁻¹ over one saddle at one site, by harmonic transition-state theory. Each takes its method's energies, and r²SCAN+rVV10's quantum vibrations of the atoms that the zero-point terms cover, with those under 50 cm⁻¹ raised to that. The spread is that of the methods with dispersion. It isn't the whole error, since tunnelling, other paths, anharmonic motion and the other atoms' entropy are left out. None is given where a barrier is too low for the theory, or from a molecule that the method binds by under 3kT. They haven't been checked against measurements, and aren't rates of growth or etching.", "tables": [{"of": "From the gas over the saddle. It's for a free site and an ideal gas at 1 Torr, and holds while adsorbed molecules mostly desorb again. None is given where they would mostly fill the site.", "rates": [{"celsius": 400, "log10_per_second": {"r²SCAN+rVV10": null, "HSE06-D3(BJ)": null, "rev-vdW-DF2": 4.1, "RPBE": 0.3, "ωB97M-V on a cluster": null}}, {"celsius": 500, "log10_per_second": {"r²SCAN+rVV10": null, "HSE06-D3(BJ)": null, "rev-vdW-DF2": 3.8, "RPBE": 0.5, "ωB97M-V on a cluster": 4.2}}]}, {"of": "From the path's start over the saddle. The molecule can desorb instead, so this doesn't rank gases by how readily they react.", "rates": [{"celsius": 300, "log10_per_second": {"r²SCAN+rVV10": 10.6, "HSE06-D3(BJ)": 10.6, "rev-vdW-DF2": 10.1, "RPBE": 10.7, "ωB97M-V on a cluster": 10.2}, "spread_in_decades": 0.5}, {"celsius": 400, "log10_per_second": {"r²SCAN+rVV10": 10.9, "HSE06-D3(BJ)": 10.9, "rev-vdW-DF2": 10.4, "RPBE": null, "ωB97M-V on a cluster": 10.5}, "spread_in_decades": 0.5}, {"celsius": 500, "log10_per_second": {"r²SCAN+rVV10": 11.1, "HSE06-D3(BJ)": 11.1, "rev-vdW-DF2": 10.7, "RPBE": null, "ωB97M-V on a cluster": 10.7}, "spread_in_decades": 0.4}]}, {"of": "Backwards from the path's end over the saddle.", "rates": [{"celsius": 300, "log10_per_second": {"r²SCAN+rVV10": 10.3, "HSE06-D3(BJ)": 10.6, "rev-vdW-DF2": null, "RPBE": null, "ωB97M-V on a cluster": 11.3}}, {"celsius": 400, "log10_per_second": {"r²SCAN+rVV10": 10.7, "HSE06-D3(BJ)": 10.9, "rev-vdW-DF2": null, "RPBE": null, "ωB97M-V on a cluster": 11.5}}, {"celsius": 500, "log10_per_second": {"r²SCAN+rVV10": 11.0, "HSE06-D3(BJ)": 11.2, "rev-vdW-DF2": null, "RPBE": null, "ωB97M-V on a cluster": 11.7}}]}]}, "notes": ["In the potential, 1 of the 16 paths that were found reached the product with no saddle."], "states": {"about": "All of these are r²SCAN+rVV10's, unless a key names another method. An atom's number is its place in the cell, and a bonded neighbour is any atom within about 1.3 times the sum of the covalent radii, which at a saddle can be a mere contact. Energies count from the surface before the step, with any arriving gas far away. An imaginary wavenumber is from DFT's curvature along a direction that the optimiser's model gave, so its size is a lower limit. Stiff vibrations are the harmonic ones above 1300 cm⁻¹, of the atoms around the reacting bonds alone. Bader's charges are left out where their basins were doubtful, and on a slab with covalent bonds between like atoms, where their signs can mislead. Löwdin's are on another scale, and are too positive by the electrons that their orbitals miss, as their mean shows. A slab's gap and edges are those of the whole thin slab at its k-points, surface states and underside included, so they aren't the material's own. Those points omit Γ, so they can overstate even the slab's gap, and serve only to compare states. Where a molecule has no bound empty level, its LUMO is a state of its box. The dipole is the whole cell's, and is positive where its positive end is on top.", "in_order": [{"state": "the surface before the step", "is": "a minimum", "stiff_vibrations_per_cm": [2015, 2043], "bonded_neighbours_Å": {"Ge4": "Ge8 2.43, Ge7 2.43, Ge16 2.43", "Ge8": "Ge4 2.43, Ge5 2.50, Ge20 2.57"}, "loewdin_charges_e": {"Ge4": 0.18, "Ge8": -0.08, "mean of all atoms": 0.03}, "gap_eV": {"r²SCAN+rVV10": 0.98, "HSE06-D3(BJ)": 1.33}, "band_edges_from_the_vacuum_eV": {"r²SCAN+rVV10": {"highest_filled": -5.0, "lowest_empty": -4.02}, "HSE06-D3(BJ)": {"highest_filled": -5.14, "lowest_empty": -3.81}}, "dipole_e_Å": -0.06}, {"state": "the arriving gas", "is": "a molecule of GeCl₂", "bonded_neighbours_Å": {"Ge83": "Cl84 2.18, Cl85 2.18"}, "loewdin_charges_e": {"Ge83": 0.61, "mean of all atoms": 0.05}, "homo_lumo_gap_eV": {"r²SCAN+rVV10": 3.62, "HSE06-D3(BJ)": 4.37}}, {"state": "the path's start", "is": "a minimum", "energy_eV": -0.93, "lengths_Å": {"Ge83–Ge8": 4.15, "Ge83–Ge4": 2.72}, "stiff_vibrations_per_cm": [2051, 2062], "bonded_neighbours_Å": {"Ge4": "Ge8 2.42, Ge7 2.48, Ge16 2.55, Ge83 2.72", "Ge8": "Ge5 2.42, Ge20 2.42, Ge4 2.42", "Ge83": "Cl84 2.25, Cl85 2.25, Ge4 2.72"}, "loewdin_charges_e": {"Ge4": -0.03, "Ge8": 0.2, "Ge83": 0.41, "mean of all atoms": 0.03}, "gap_eV": {"r²SCAN+rVV10": 0.86, "HSE06-D3(BJ)": 1.21}, "dipole_e_Å": -0.66}, {"state": "the saddle", "is": "a saddle", "energy_eV": -0.73, "lengths_Å": {"Ge83–Ge8": 3.19, "Ge83–Ge4": 2.63}, "imaginary_wavenumber_per_cm": 39, "stiff_vibrations_per_cm": [2061, 2071], "bonded_neighbours_Å": {"Ge4": "Ge8 2.44, Ge7 2.47, Ge16 2.49, Ge83 2.63", "Ge8": "Ge20 2.42, Ge5 2.42, Ge4 2.44", "Ge83": "Cl84 2.22, Cl85 2.22, Ge4 2.63"}, "loewdin_charges_e": {"Ge4": -0.05, "Ge8": 0.22, "Ge83": 0.41, "mean of all atoms": 0.03}, "gap_eV": {"r²SCAN+rVV10": 0.9, "HSE06-D3(BJ)": 1.25}, "dipole_e_Å": -0.72}, {"state": "the path's end", "is": "a minimum", "energy_eV": -1.03, "lengths_Å": {"Ge83–Ge8": 2.48, "Ge83–Ge4": 2.48}, "stiff_vibrations_per_cm": [2081, 2082], "bonded_neighbours_Å": {"Ge4": "Ge7 2.44, Ge16 2.44, Ge8 2.46, Ge83 2.48", "Ge8": "Ge20 2.44, Ge5 2.44, Ge4 2.46, Ge83 2.48", "Ge83": "Cl84 2.17, Cl85 2.17, Ge8 2.48, Ge4 2.48"}, "loewdin_charges_e": {"Ge4": -0.03, "Ge8": -0.03, "Ge83": 0.58, "mean of all atoms": 0.03}, "gap_eV": {"r²SCAN+rVV10": 1.38, "HSE06-D3(BJ)": 1.79}, "dipole_e_Å": -0.43}]}, "structures": {"about": "Positions in Å of the reacting groups and the atoms that hold them, with the vacuum along +z. The slab is periodic in its plane, so two bonded atoms may be printed a cell apart. The minima and saddles are r²SCAN+rVV10's.", "the path's start": "Ge4 1.92 4.04 15.54; Ge5 5.98 4.24 15.17; Ge7 0.02 5.60 15.23; Ge8 3.85 5.33 14.84; Ge16 2.03 2.85 13.29; Ge20 3.97 7.11 13.20; Ge83 2.23 3.46 18.17; Cl84 2.04 1.22 18.27; Cl85 0.07 4.00 18.50", "the saddle": "Ge4 1.95 4.04 15.42; Ge5 6.02 4.26 15.20; Ge7 0.06 5.62 15.20; Ge8 3.90 5.39 14.87; Ge16 1.98 2.81 13.26; Ge20 4.01 7.14 13.21; Ge83 2.95 4.57 17.80; Cl84 3.78 2.64 18.52; Cl85 0.99 4.62 18.84", "the path's end": "Ge4 1.98 4.26 15.14; Ge5 6.01 4.23 15.15; Ge7 -0.01 5.67 15.15; Ge8 4.02 5.64 15.13; Ge16 1.96 2.73 13.24; Ge20 4.04 7.17 13.24; Ge83 3.00 4.96 17.29; Cl84 4.18 3.71 18.63; Cl85 1.83 6.21 18.62"}, "notes_on_the_results": {"doubts": ["One of the potential's lowest adsorbed complexes reacted as DFT relaxed it, by this step or another, so there may be a way with no barrier, or a deeper well before the saddle."]}, "run_times": ["relaxations with the learned potential PET-MAD and D3(BJ) (82 atoms): 18 s on 8 vCPUs (Intel Xeon).", "search for the step's paths with the learned potential PET-MAD and D3(BJ) (85 atoms): 874 s on 16 vCPUs (Intel Xeon).", "r²SCAN+rVV10 relaxation in our DFT code, with the learned potential PET-MAD choosing the steps, 4 runs (82 to 85 atoms): 131 to 310 s each on 16 vCPUs (AMD EPYC).", "r²SCAN+rVV10 single point in our DFT code, with a search for lower electronic states, 7 runs (82 to 85 atoms): 133 to 349 s each on 16 vCPUs (AMD EPYC, AMD EPYC 9755, Intel Xeon).", "r²SCAN+rVV10 relaxation of a molecule in our DFT code, with the learned potential PET-MAD choosing the steps (3 atoms): 22 s on 8 vCPUs (Intel Xeon).", "r²SCAN+rVV10 single point of a molecule in our DFT code, with a search for lower electronic states (3 atoms): 21 s on 8 vCPUs (AMD EPYC).", "r²SCAN+rVV10 search for saddles and their ends in our DFT code, with the learned potential PET-MAD choosing the steps (85 atoms): 5,822 s on 16 vCPUs (Intel Xeon).", "rev-vdW-DF2 single point of a molecule in our DFT code, with a search for lower electronic states (3 atoms): 19 s on 8 vCPUs (AMD EPYC).", "RPBE single point of a molecule in our DFT code, with a search for lower electronic states (3 atoms): 12 s on 8 vCPUs (AMD EPYC).", "HSE06-D3(BJ) single point of a molecule in our DFT code, with a search for lower electronic states (3 atoms): 21 s on 8 vCPUs (AMD EPYC).", "rev-vdW-DF2 single point in our DFT code, with a search for lower electronic states (82 atoms): 182 s on 16 vCPUs (AMD EPYC).", "RPBE single point in our DFT code, with a search for lower electronic states (82 atoms): 160 s on 16 vCPUs (Intel Xeon).", "HSE06-D3(BJ) single point in our DFT code, with a search for lower electronic states (82 atoms): 23 s on one H200.", "rev-vdW-DF2 single points on 3 structures in our DFT code, with a search for lower electronic states (85 atoms): 470 s on 16 vCPUs (Intel Xeon 6975P-C).", "RPBE single points on 3 structures in our DFT code, with a search for lower electronic states (85 atoms): 903 s on 16 vCPUs (Intel Xeon).", "HSE06-D3(BJ) single points on 3 structures in our DFT code, with a search for lower electronic states (85 atoms): 80 s on one H100.", "r²SCAN+rVV10 force constants by finite differences in our DFT code, 4 runs (82 to 85 atoms): 974 to 3,374 s each on 16 vCPUs (AMD EPYC, Intel Xeon).", "r²SCAN+rVV10 force constants by finite differences in our DFT code (3 atoms): 50 s on 8 vCPUs (AMD EPYC).", "single points of a molecule or a capped cluster in HSE06-D3(BJ), ωB97M-V, r²SCAN+rVV10, in a triple-zeta basis, in our DFT code, 5 runs (3 to 21 atoms): 7 to 56 s each on 8 vCPUs (AMD EPYC, Intel Xeon)."]}